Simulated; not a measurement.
{"formula": "C10H10N4O8U", "space_group": "P-1", "property": "Bader charges", "method": {"name": "r²SCAN+rVV10, with Bader's analysis of the density", "program": "our DFT code", "known_error": "In our tests on over 100 crystals, our DFT code's and VASP's mean charges of an element differed by 0.01 e in the median, and by about 0.3 e at most, in perchlorates, where our DFT code's match a calculation with all the electrons."}, "notes": ["Sites are numbered by element in the order of the structure's list, and are given only where an element's atoms differ by 0.05 e or more.", "A Bader charge is not an oxidation state: in a salt it's usually smaller, and in an alloy it also counts how the atoms share the space.", "Our own script averages the atoms' charges, and gives any maximum of the density on a bond between two like atoms of a non-metal or metalloid to those atoms.", "The values leave out spin–orbit coupling.", "The remaining notes are on the crystal's structure and ground state.", "In a crystal of molecules, the gap in r²SCAN+rVV10 was typically 35 to 45% narrower than by G₀W₀ in our tests.", "With spin–orbit coupling a gap in r²SCAN+rVV10 is usually too narrow, so it needn't be nearer the real one than the gap without."], "caution": "The crystal's structure or ground state is in some doubt; see the notes after the results.", "structure": {"cell": {"a": 7.812, "b": 7.732, "c": 11.814, "alpha": 84.42, "beta": 75.73, "gamma": 88.34}, "sites": [["U", "2i", 0.1197, 0.1972, 0.2456], ["C", "2i", 0.0154, 0.5627, 0.3672], ["C", "2i", 0.0959, 0.8155, 0.1001], ["C", "2i", 0.1639, 0.6812, 0.031], ["C", "2i", 0.2095, 0.5685, 0.3589], ["C", "2i", 0.2843, 0.6987, 0.4043], ["C", "2i", 0.3739, 0.8652, 0.118], ["C", "2i", 0.4384, 0.7267, 0.0527], ["C", "2i", 0.4451, 0.4247, 0.6586], ["C", "2i", 0.4803, 0.4432, 0.2973], ["C", "2i", 0.4932, 0.9807, 0.158], ["O", "2i", 0.0309, 0.5599, 0.6854], ["O", "2i", 0.0853, 0.3316, 0.5793], ["O", "2i", 0.0846, 0.0943, 0.3898], ["O", "2i", 0.1495, 0.2902, 0.0982], ["O", "2i", 0.1609, 0.905, 0.7479], ["O", "2i", 0.3186, 0.0464, 0.548], ["O", "2i", 0.3455, 0.0486, 0.8668], ["O", "2i", 0.4162, 0.1064, 0.2129], ["N", "2i", 0.202, 0.9082, 0.1433], ["N", "2i", 0.307, 0.4406, 0.3056], ["N", "2i", 0.3333, 0.6353, 0.0078], ["N", "2i", 0.4578, 0.7023, 0.3949], ["H", "2i", 0.0435, 0.1519, 0.8809], ["H", "2i", 0.077, 0.6111, -0.0066], ["H", "2i", 0.2029, 0.8009, 0.4474], ["H", "2i", 0.2269, 0.9606, 0.6665], ["H", "2i", 0.2296, 0.9418, 0.8026], ["H", "2i", 0.2286, 0.1266, 0.5306], ["H", "2i", 0.3043, 0.4231, 0.6654], ["H", "2i", 0.4124, 0.121, 0.5586], ["H", "2i", 0.4229, 0.3083, 0.965], ["H", "2i", 0.4406, 0.661, 0.7444]], "relaxed_in": "r²SCAN+rVV10", "starting_structure": "a measured one from the Crystallography Open Database"}, "values": {"mean_charges_e": {"U": 3.07, "C": 0.8, "O": -1.16, "N": -1.29, "H": 0.34}, "charges_of_unlike_sites_e": {"C1": 1.76, "C2": 0.54, "C3": 0.6, "C4": 0.53, "C5": 0.58, "C6": 0.51, "C7": 0.59, "C8": 0.56, "C9": 0.54, "C10": 1.76, "O1": -1.24, "O2": -1.24, "O3": -0.89, "O4": -0.93, "O5": -1.29, "O6": -1.22, "O7": -1.25, "O8": -1.24, "N1": -1.32, "N2": -1.32, "N3": -1.24, "N4": -1.27, "H1": 0.13, "H2": 0.11, "H3": 0.16, "H4": 0.66, "H5": 0.65, "H6": 0.63, "H7": 0.15, "H8": 0.63, "H9": 0.16, "H10": 0.14}, "mean_basin_volumes_Å3": {"U": 15.1, "C": 8.4, "O": 17.1, "N": 14.9, "H": 4.0}}, "ground_state": {"method": "r²SCAN+rVV10", "program": "our DFT code", "energy_above_hull_meV_per_atom": 213, "magnetic_order": "none"}, "notes_on_the_results": {"notes": ["The basins leave out 2% of the cell, where the density is under 0.001 electrons per bohr³.", "The remaining notes are on the crystal's structure and ground state.", "Its volume ends 6% smaller than in the measured structure from which it began. The calculation leaves out thermal and zero-point expansion.", "The ground state's band edges weren't searched for again with spin–orbit coupling, so its gap with that may be too wide."]}, "run_times": {"this_property": ["Our DFT code, r²SCAN+rVV10 single point with Bader charges (66 atoms, 60 k-points): 60 s on 16 vCPUs (AMD EPYC)."]}}